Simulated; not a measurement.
{"formula": "ZrTi3Sb2P2", "space_group": "P3m1", "property": "electron–phonon coupling and superconductivity", "method": {"name": "Harmonic phonons and their coupling to the electrons by linear response in r²SCAN, without spin–orbit coupling, and then the isotropic Eliashberg equations, with an assumed μ* of 0.13, the conventional value (arXiv:cond-mat/9604124), which we take at the phonons' root mean square energy", "program": "dft", "known_error": "In our tests on 39 superconductors it gave 0.3 to 5.5 times the measured transition temperature, and typically 1.3 times, on 20 its λ was typically 1.5 times the value inferred from experiment, and a few metals that hardly superconduct, or don't, got transitions of up to 12 K."}, "notes": ["The mesh of phonons stands for a supercell 11 Å wide. The electrons' smearing of 0.4 eV, with which the phonons were calculated, can hide a weak charge-density wave. For the sums over the Fermi surface, the phonons and their coupling were interpolated onto a much denser mesh.", "A transition temperature of zero means that none was found down to 0.1 K."], "caution": "Some of these results are doubtful; see the notes after them.", "structure": {"cell": {"a": 3.693, "c": 12.753}, "sites": [["Zr", "1a", 0, 0, 0], ["Ti", "1a", 0, 0, 0.3041], ["Ti", "1b", "1/3", "2/3", 0.4995], ["Ti", "1b", "1/3", "2/3", 0.7904], ["Sb", "1a", 0, 0, 0.6449], ["Sb", "1b", "1/3", "2/3", 0.1601], ["P", "1c", "2/3", "1/3", 0.4019], ["P", "1c", "2/3", "1/3", 0.8859]], "relaxed_in": "r²SCAN", "starting_structure": "a calculated one from the Open Quantum Materials Database"}, "values": {"electron_phonon_coupling_lambda": 0.15, "lambda_by_the_element_that_moves": {"Zr": 0.02, "Ti": 0.07, "Sb": 0.03, "P": 0.03}, "three_lowest_branches_share_of_lambda_percent": 12, "most_strongly_coupled_share_of_the_zone_that_gives_half_of_lambda_percent": 34, "superconducting_temperature_K": 0.0, "superconducting_temperature_at_other_mu_star_K": {"0.10": 0, "0.16": 0}, "superconducting_temperature_anisotropic_K": 0.0, "sommerfeld_coefficient_with_phonon_enhancement_mJ_per_K2_per_mol_of_formula_units": 7.2, "states_of_both_spins_at_fermi_level_per_eV_per_atom": 0.33, "plasma_energy_eV": 2.2, "root_mean_square_fermi_speed_1e6_m_per_s": 0.32, "coupling_weighted_logarithmic_mean_phonon_energy_meV": 23, "coupling_weighted_root_mean_square_phonon_energy_meV": 28, "lambda_times_mean_square_phonon_energy_meV2": 120, "phonon_energy_below_which_half_of_lambda_lies_meV": 26, "highest_phonon_energy_meV": 49}, "ground_state": {"method": "r²SCAN", "program": "dft", "energy_above_hull_meV_per_atom": 9, "magnetic_order": "none"}, "notes_on_the_results": {"notes": ["With an eighth of the points on the mesh for the Fermi surface, λ comes out within 1%. The full mesh's density of states is within 3% of the converged one. The phonons' own mesh wasn't refined. The phonons were calculated directly at none of the wavevectors that would double the primitive cell, so an instability there could be missed."]}, "run_times": {"this_property": ["r²SCAN single point, 2 runs (8 atoms): 7 s (72 k-points) and 23 s (676 k-points) on 4 vCPUs (Intel Xeon).", "r²SCAN relaxation (8 atoms, 300 k-points, 2 steps): 13 s on 16 vCPUs (Intel Xeon).", "r²SCAN DFPT electron–phonon coupling with its ground state, Boltzmann resistivity and Eliashberg equations (8 atoms, 243 k-points, 9-point q-mesh, 4,608-point fine k- and q-mesh): 18 min on 60 vCPUs (Intel Xeon).", "Together these used 18 vCPU-hours."]}}